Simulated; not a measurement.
{"formula": "MnGeTeO6", "space_group": "P-31c", "property": "band gap", "method": {"name": "HSE06, without phonons or spin–orbit coupling, but for the values that name the coupling", "program": "dft", "known_error": "In our tests on eight chalcogenides of divalent manganese, HSE06 missed the measured gap by 0.3 eV on average, and was about 1 eV too narrow in the one oxide."}, "notes": ["Excitations within a partly filled d shell can absorb light far below this gap.", "That is with the moments along c, and is only an estimate, since a magnet's band edges may be other states in the two methods.", "The remaining notes are on the crystal's structure and ground state.", "r²SCAN+U can choose the wrong magnetic order, or give one to a crystal that really has none."], "caution": "The crystal's structure or ground state is in some doubt; see the notes after the results.", "values": {"band_gap_eV": 3.35, "gap_type": "direct", "valence_top_at": "Γ", "conduction_bottom_at": "Γ", "least_direct_gap_eV": 3.35, "band_gap_with_spin_orbit_eV": 3.35, "sizes_of_the_largest_moments_within_atomic_spheres_μB": {"Mn": 4.36}}, "structure": {"cell": {"a": 5.012, "c": 9.389}, "sites": [["Mn", "2b", 0, 0, 0], ["Ge", "2c", "1/3", "2/3", 0.25], ["Te", "2d", "2/3", "1/3", 0.25], ["O", "12i", 0.0046, 0.3655, 0.1383]], "relaxed_in": "r²SCAN+U (U = 1.7 eV on Mn)", "starting_structure": "a calculated one from the Alexandria database"}, "ground_state": {"method": "r²SCAN+U", "program": "dft", "energy_above_hull_meV_per_atom": 0, "band_gap_eV": 2.36, "band_gap_with_spin_orbit_eV": 2.36, "magnetic_order": "antiferromagnetic"}, "notes_on_the_results": {"notes": ["Spin–orbit coupling doesn't change the gap in r²SCAN+U on this structure, and so is taken not to change HSE06's.", "The remaining notes are on the crystal's structure and ground state.", "In rougher runs, whose k-points may differ, another magnetic order lies only 1.4 meV per Mn above the one that is given, and has a gap in r²SCAN+U that is about 0.4 eV narrower."]}, "run_times": {"this_property": ["HSE06 single point with band energies (18 atoms, 48 k-points, bands at 2 k-points, spin-polarised): 43 s on 16 vCPUs (AMD EPYC)."]}}